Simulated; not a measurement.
{"formula": "RbBaCoH6", "space_group": "F-43m", "property": "band gap", "method": {"name": "HSE06, without phonons or spin–orbit coupling, but for the values that name the coupling", "program": "dft", "known_error": "In our tests on eight compounds of Cr, Fe, Co or Ni without moments, HSE06's gap was always wider than the measured one, by 0.5 to 2.3 eV, about as much as it lay above plain r²SCAN's."}, "notes": ["If this gap lies between the filled and the empty d levels of Co, HSE06 may overstate it, since in pyrite it sets such levels over 1 eV farther apart than GW does (Zhang and Jiang, 2021, Front. Chem. 9, 747972)."], "structure": {"cell": {"a": 7.959}, "sites": [["Rb", "4a", 0, 0, 0], ["Ba", "4b", 0.5, 0.5, 0.5], ["Co", "4c", 0.25, 0.25, 0.25], ["H", "24g", 0.0549, 0.25, 0.25]], "relaxed_in": "r²SCAN", "starting_structure": "a calculated one, made by putting other elements into a structure from the Materials Project or the Crystallography Open Database and relaxing it with the learned potential PET-OMat"}, "values": {"band_gap_eV": 4.24, "gap_type": "indirect", "valence_top_at": "Γ", "conduction_bottom_at": "X", "least_direct_gap_eV": 4.3, "least_direct_gap_at": "X", "band_gap_with_spin_orbit_eV": 4.19}, "ground_state": {"method": "r²SCAN", "program": "dft", "energy_above_hull_meV_per_atom": 0, "band_gap_eV": 2.28, "magnetic_order": "none"}, "notes_on_the_results": {"notes": ["The gap with spin–orbit coupling is HSE06's, less the 0.05 eV that the coupling takes from the gap in r²SCAN on this structure."]}, "run_times": {"this_property": ["HSE06 single point (9 atoms, 4×4×4 k-mesh): 12 s on 16 vCPUs (Intel Xeon).", "r²SCAN+SOC single point with band energies (9 atoms, 4×4×4 k-mesh, with a search for the band edges over many further k-points): 10 s on 16 vCPUs (Intel Xeon).", "Together these used 5.9 vCPU-minutes.", "Of these, the runs added for a study of the band edges with spin–orbit coupling (methods run: r²SCAN+SOC) used 2.7 vCPU-minutes.", "A calculation may also rest on runs that weren't added for it."]}}